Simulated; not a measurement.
{"formula": "GdTa3O9", "space_group": "P2_1/m", "property": "phonon spectrum", "method": {"name": "harmonic phonons by finite displacements in r²SCAN", "program": "Our DFT code for the forces and phonopy 4.13 for the interpolation, with our own scripts for the force constants and sums", "known_error": "In our tests of r²SCAN, 11 of 136 crystals with a measured structure had an imaginary mode, and in 7 crystals whose lowest mode was at 20i to 73i cm⁻¹, VASP's lay within 9 cm⁻¹ of it."}, "notes": ["The force constants are from frozen waves at 8 distinct wavevectors, on a superlattice that is at least 10 Å across.", "The LO–TO splitting is from Born charges and ε∞ found by perturbation theory in our DFT code with PBEsol, on the crystal as relaxed in PBEsol, so the longitudinal modes and the highest frequency are less sure than the rest.", "The zone's boundary is listed only where a wave doubles the cell.", "The dispersion's lines are in the reciprocal axes of the conventional cell, and run from Γ up to the wave that doubles the primitive cell. A point with * is interpolated, which is least sure for the lowest branches, and can make a real mode imaginary. At ζ = 0 the longitudinal modes have their shift for that direction.", "A negative frequency is an imaginary one.", "Wavevectors q are in the reciprocal axes of the conventional cell.", "The values leave out spin–orbit coupling.", "The remaining notes are on the crystal's structure and ground state.", "In a wide-gap oxide of Ti, V, Nb, Ta, Mo or W, the gap in r²SCAN is typically 0 to 15% below the measured edge of absorption, by our tests.", "r²SCAN can choose the wrong magnetic order, or give one to a crystal that really has none."], "caution": "Some of these results are doubtful; see the notes after them.", "structure": {"cell": {"a": 5.313, "b": 7.485, "c": 8.223, "beta": 92.44}, "sites": [["Gd", "2e", 0.0338, 0.25, 0.4349], ["Ta", "2a", 0, 0, 0], ["Ta", "4f", 0.4729, 0.0074, 0.6984], ["O", "2e", 0.0947, 0.25, 0.9807], ["O", "2e", 0.3422, 0.25, 0.657], ["O", "2e", 0.4295, 0.25, 0.3122], ["O", "4f", 0.1506, 0.5613, 0.7855], ["O", "4f", 0.2616, 0.5409, 0.467], ["O", "4f", 0.3226, 0.5536, 0.1204]], "relaxed_in": "r²SCAN", "starting_structure": "a calculated one from the Materials Project"}, "values": {"has_imaginary_modes": true, "most_imaginary_frequency_cm-1": -45, "most_imaginary_at": "Γ", "highest_frequency_cm-1": 962, "optical_frequencies_at_gamma_cm-1": [-45, 64, 75, 87, 91, 112, 115, 123, 131, 132, 134, 147, 153, 156, 162, 166, 174, 179, 198, 200, 201, 203, 219, 222, 239, 244, 258, 260, 274, 283, 290, 310, 311, 314, 321, 329, 339, 344, 349, 349, 357, 360, 367, 380, 383, 390, 398, 400, 421, 424, 441, 445, 458, 461, 466, 478, 479, 485, 494, 548, 561, 583, 590, 598, 614, 629, 645, 659, 680, 701, 823, 869, 873, 940, 961], "frequencies_at_zone_boundary_cm-1": {"q = (0, 0, 1/2)": [-42, 42, 63, 68, 71, 78, 91, 92, 96, 117, 117, 122, 126, 131, 132, 155, 167, 167, 168, 169, 175, 192, 198, 220, 225, 229, 235, 244, 252, 255, 274, 275, 292, 296, 303, 312, 330, 331, 338, 343, 349, 354, 354, 359, 366, 368, 372, 378, 390, 398, 418, 420, 438, 440, 455, 469, 471, 474, 479, 488, 492, 530, 540, 577, 586, 598, 605, 618, 642, 649, 685, 692, 699, 855, 891, 911, 939, 958], "q = (1/2, 0, 1/2)": [-41, 65, 66, 73, 76, 76, 82, 82, 101, 106, 115, 128, 136, 140, 143, 145, 157, 159, 182, 191, 192, 192, 201, 204, 211, 225, 233, 252, 254, 255, 261, 271, 278, 289, 290, 312, 327, 329, 332, 342, 343, 351, 354, 359, 363, 371, 376, 377, 391, 397, 410, 412, 425, 449, 456, 461, 467, 469, 488, 496, 506, 512, 536, 581, 586, 597, 598, 604, 621, 651, 682, 699, 787, 819, 871, 874, 948, 961], "q = (1/2, 0, 0)": [-41, 67, 70, 72, 75, 86, 94, 95, 103, 104, 110, 113, 116, 118, 144, 146, 162, 169, 189, 190, 194, 197, 205, 206, 208, 222, 227, 241, 259, 262, 269, 277, 279, 281, 303, 303, 320, 322, 337, 342, 349, 355, 366, 368, 369, 375, 379, 381, 391, 399, 414, 416, 445, 446, 447, 455, 460, 475, 483, 500, 509, 516, 533, 572, 586, 588, 589, 608, 628, 644, 686, 695, 783, 840, 865, 885, 945, 958], "q = (0, 1/2, 0)": [49, 49, 60, 60, 95, 95, 113, 113, 124, 124, 144, 144, 146, 146, 158, 158, 168, 168, 177, 177, 184, 184, 194, 194, 216, 216, 236, 236, 249, 249, 270, 270, 289, 289, 306, 306, 312, 312, 328, 328, 345, 345, 374, 374, 381, 381, 386, 386, 399, 399, 429, 429, 434, 434, 445, 445, 462, 462, 478, 478, 532, 532, 584, 584, 598, 598, 615, 615, 660, 660, 674, 674, 843, 843, 856, 856, 949, 949], "q = (0, 1/2, 1/2)": [67, 67, 84, 84, 94, 94, 102, 102, 122, 122, 140, 140, 147, 147, 160, 160, 164, 164, 172, 172, 179, 179, 197, 197, 229, 229, 234, 234, 252, 252, 273, 273, 295, 295, 310, 310, 326, 326, 329, 329, 341, 341, 360, 360, 365, 365, 387, 387, 411, 411, 426, 426, 434, 434, 460, 460, 466, 466, 482, 482, 533, 533, 578, 578, 592, 592, 618, 618, 664, 664, 675, 675, 808, 808, 891, 891, 946, 946], "q = (1/2, 1/2, 1/2)": [71, 71, 79, 79, 91, 91, 100, 100, 123, 123, 136, 136, 142, 142, 154, 154, 173, 173, 175, 175, 189, 189, 206, 206, 211, 211, 248, 248, 263, 263, 279, 279, 286, 286, 291, 291, 328, 328, 334, 334, 343, 343, 363, 363, 378, 378, 390, 390, 404, 404, 410, 410, 424, 424, 451, 451, 468, 468, 485, 485, 538, 538, 587, 587, 600, 600, 603, 603, 648, 648, 672, 672, 838, 838, 846, 846, 953, 953], "q = (1/2, 1/2, 0)": [73, 73, 87, 87, 93, 93, 106, 106, 111, 111, 124, 124, 144, 144, 156, 156, 171, 171, 177, 177, 186, 186, 206, 206, 216, 216, 246, 246, 255, 255, 275, 275, 300, 300, 308, 308, 315, 315, 336, 336, 345, 345, 360, 360, 391, 391, 395, 395, 401, 401, 416, 416, 429, 429, 439, 439, 472, 472, 484, 484, 545, 545, 576, 576, 598, 598, 607, 607, 642, 642, 676, 676, 828, 828, 866, 866, 949, 949]}, "dispersion_cm-1": {"(ζ, 0, 0)": {"ζ = 0": [-45, 0, 0, 0, 64, 75, 87, 91, 112, 115, 123, 131, 132, 134, 147, 153, 156, 166, 167, 179, 198, 200, 201, 203, 210, 220, 222, 239, 245, 258, 260, 283, 285, 290, 310, 311, 315, 329, 332, 344, 349, 349, 352, 360, 367, 380, 383, 387, 398, 399, 421, 424, 436, 445, 446, 458, 461, 467, 478, 485, 494, 509, 548, 575, 583, 590, 599, 614, 645, 659, 680, 701, 731, 869, 873, 884, 940, 961], "ζ = 1/4*": [-41, 45, 55, 68, 75, 79, 88, 93, 99, 110, 112, 123, 124, 127, 128, 159, 160, 167, 181, 193, 194, 198, 201, 201, 211, 219, 224, 251, 252, 256, 260, 278, 288, 292, 298, 309, 309, 330, 342, 344, 349, 353, 360, 361, 369, 374, 383, 388, 391, 396, 417, 417, 440, 443, 446, 459, 465, 468, 480, 493, 497, 514, 543, 577, 580, 588, 593, 620, 622, 655, 685, 698, 760, 861, 865, 879, 945, 961], "ζ = 1/2": [-41, 67, 70, 72, 75, 86, 94, 95, 103, 104, 110, 113, 116, 118, 144, 146, 162, 169, 189, 190, 194, 197, 205, 206, 208, 222, 227, 241, 259, 262, 269, 277, 279, 281, 303, 303, 320, 322, 337, 342, 349, 355, 366, 368, 369, 375, 379, 381, 391, 399, 414, 416, 445, 446, 447, 455, 460, 475, 483, 500, 509, 516, 533, 572, 586, 588, 589, 608, 628, 644, 686, 695, 783, 840, 865, 885, 945, 958]}, "(0, ζ, 0)": {"ζ = 0": [0, 0, 0, 27, 64, 75, 87, 91, 112, 117, 123, 131, 132, 147, 153, 156, 162, 166, 174, 179, 187, 200, 201, 203, 216, 219, 222, 244, 258, 260, 274, 283, 287, 290, 310, 313, 314, 321, 339, 344, 349, 349, 357, 360, 367, 380, 383, 390, 398, 400, 404, 421, 424, 441, 445, 461, 466, 478, 479, 482, 494, 526, 548, 561, 587, 599, 614, 629, 645, 659, 680, 701, 801, 823, 869, 875, 940, 961], "ζ = 1/4*": [29, 32, 60, 70, 80, 90, 92, 98, 118, 125, 126, 129, 135, 151, 154, 156, 161, 166, 174, 180, 187, 195, 200, 202, 215, 216, 232, 236, 251, 255, 274, 280, 286, 286, 305, 312, 313, 322, 329, 336, 350, 350, 361, 366, 368, 380, 388, 391, 396, 408, 416, 419, 421, 438, 450, 454, 460, 472, 477, 486, 505, 552, 552, 567, 588, 603, 612, 635, 639, 659, 677, 693, 818, 830, 866, 869, 941, 959], "ζ = 1/2": [49, 49, 60, 60, 95, 95, 113, 113, 124, 124, 144, 144, 146, 146, 158, 158, 168, 168, 177, 177, 184, 184, 194, 194, 216, 216, 236, 236, 249, 249, 270, 270, 289, 289, 306, 306, 312, 312, 328, 328, 345, 345, 374, 374, 381, 381, 386, 386, 399, 399, 429, 429, 434, 434, 445, 445, 462, 462, 478, 478, 532, 532, 584, 584, 598, 598, 615, 615, 660, 660, 674, 674, 843, 843, 856, 856, 949, 949]}, "(0, 0, ζ)": {"ζ = 0": [-45, 0, 0, 0, 64, 75, 87, 91, 112, 115, 123, 131, 134, 134, 147, 156, 156, 166, 166, 179, 185, 198, 200, 203, 214, 222, 234, 239, 258, 260, 274, 283, 290, 294, 310, 311, 318, 323, 329, 344, 349, 349, 352, 360, 366, 367, 380, 383, 394, 398, 418, 421, 424, 445, 458, 459, 461, 473, 478, 485, 494, 527, 548, 583, 590, 598, 599, 614, 645, 659, 680, 680, 701, 869, 873, 902, 940, 961], "ζ = 1/4*": [-43, 27, 37, 55, 73, 78, 80, 92, 100, 115, 120, 128, 133, 134, 143, 153, 153, 165, 175, 176, 182, 187, 201, 218, 218, 225, 235, 240, 254, 260, 277, 277, 285, 296, 304, 316, 324, 327, 335, 342, 344, 354, 355, 362, 363, 372, 377, 379, 391, 398, 418, 422, 429, 442, 457, 464, 465, 476, 477, 485, 493, 528, 545, 581, 587, 598, 601, 616, 644, 652, 682, 687, 700, 859, 885, 907, 940, 960], "ζ = 1/2": [-42, 42, 63, 68, 71, 78, 91, 92, 96, 117, 117, 122, 126, 131, 132, 155, 167, 167, 168, 169, 175, 192, 198, 220, 225, 229, 235, 244, 252, 255, 274, 275, 292, 296, 303, 312, 330, 331, 338, 343, 349, 354, 354, 359, 366, 368, 372, 378, 390, 398, 418, 420, 438, 440, 455, 469, 471, 474, 479, 488, 492, 530, 540, 577, 586, 598, 605, 618, 642, 649, 685, 692, 699, 855, 891, 911, 939, 958]}}, "density_of_states": {"bin_width_cm-1": 50, "percent_of_modes": [1, 9, 10, 10, 7, 8, 9, 10, 7, 7, 3, 5, 4, 4, 0, 1, 1, 3, 1, 2], "percent_imaginary": 0.2}, "mean_frequency_cm-1": null, "zero_point_energy_meV_per_atom": null, "vibrational_entropy_J_per_K_mol_atoms": null, "isochoric_heat_capacity_J_per_K_mol_atoms": null}, "ground_state": {"method": "r²SCAN", "program": "our DFT code", "energy_above_hull_meV_per_atom": 0, "magnetic_order": "antiferromagnetic", "kind_of_order_is_decided_in_this_method": false}, "notes_on_the_results": {"notes": ["There are imaginary modes at 4 of the 8 wavevectors that were calculated. The lowest calculated mode is 45i cm⁻¹ at Γ. It has 92% of its kinetic energy on Ta, and moves the atoms mostly along b. Ta moves furthest. So the crystal would distort at 0 K, unless zero-point motion prevents it. Heat can make such a structure stable, which harmonic phonons can't show.", "The optical frequencies at Γ are without the shift of the longitudinal modes, which takes none above the highest.", "The sums over the modes don't count as values, since they need every mode to be real. With every imaginary mode, which is 0.2% of all, taken as a real one of the same size, the sums over the zone give a mean frequency of 364 cm⁻¹, a zero-point energy of 67.7 meV per atom, and at 298 K an entropy of 19.9 and a heat capacity of 18.9 J/(K·mol of atoms). The lowest gap in the spectrum runs from 930 to 939 cm⁻¹.", "The forces are those of its calculated antiferromagnetic order at 0 K.", "The remaining notes are on the crystal's structure and ground state.", "Learned potentials relaxed some other structures of this formula and put them higher, and DFT didn't calculate them, so one may still be lower.", "The magnetic order is undecided, since the lowest states are too close to rank with confidence."]}, "run_times": {"this_property": ["Our DFT code, r²SCAN single point, 196 runs (spin-polarised): from 19 s (26 atoms, 32 k-points) to 2.3 min (52 atoms, 16 k-points) on 16 vCPUs (AMD EPYC), summing to 2.9 h.", "Our DFT code, PBEsol single point, 2 runs (26 atoms, spin-polarised): 73 s (36 k-points) and 94 s (126 k-points) on 4 vCPUs.", "Our DFT code, PBEsol relaxation (26 atoms, 36 k-points, spin-polarised, 6 steps): 13 s on 16 vCPUs (AMD EPYC).", "Our DFT code, PBEsol single point with band energies (26 atoms, 126 k-points, bands at 96 k-points, spin-polarised): 66 s on 16 vCPUs (AMD EPYC).", "Our DFT code, PBEsol single point with band energies (26 atoms, 126 k-points, bands at 43 k-points, spin-polarised): 2.1 min on 4 vCPUs (Intel Xeon 6975P-C).", "Our DFT code, PBEsol single point with band energies (26 atoms, 126 k-points, bands at 34 k-points, spin-polarised): 4 s on one H100 GPU.", "Our DFT code, PBEsol DFPT permittivity and Born charges with their ground state (26 atoms, 36 k-points, 144-point k-mesh for the field's response in a reduced basis, spin-polarised): 4.2 min on 16 vCPUs (AMD EPYC).", "phonopy, phonon spectrum and thermal properties from given force constants (26 atoms): 10 s on 4 vCPUs (AMD EPYC).", "phonopy, phonon density of states from given force constants (26 atoms): 4 s on 4 vCPUs (AMD EPYC).", "phonopy, phonon dispersion from given force constants (26 atoms): 2 s on 4 vCPUs (AMD EPYC).", "Together these used 48 vCPU-hours and 4 s of an H100."]}}